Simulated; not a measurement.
{"series": "Groups on a site of S, in monolayer WS₂ under 4% biaxial tension", "what_changes": "what is put in", "about": "These values are gathered from the members' own records, and the series may have further members that aren't given here. A pair of members is compared in the methods that have both. The methods disagree on it if two put it in opposite orders, each by more than any stated margin, and it's otherwise too close to tell if one is within that margin. Signs are counted likewise. A percentage is null where the mean size is within the margin. Agreement between methods doesn't show that they're right.", "quantities": [{"quantity": "the neutral defect's formation energy, with every element from its own phase, in eV", "methods_and_checks": ["Plane-wave DFT, of single defects or pairs in free-standing monolayers, in cells of 72 to 252 sites at Γ, with no spin–orbit coupling. Each charge's lowest shape and spin was searched for, and charged cells are corrected to a lone defect. HSE06, r²SCAN+rVV10 and rev-vdW-DF2 are relaxed on their own lattices. The screened hybrid, whose exact exchange follows the sheet's screening, is a single point on HSE06's structure. X_Y is X on a site of Y, v a vacancy, ad an adatom and i an interstitial. The levels missed their lab check, by about 15% of the gap against 12 that were measured on substrates, and ordered those no better than chance. HSE06's type of doping was right in 24 of 26 cases. No formation energy was checked against a measurement."], "members": [{"member": "CH_S", "note": "A carrier spreads over the cell, so this value depends on the cell's size. In r²SCAN+rVV10 it moves by +0.07 eV from Γ to the zone's boundary.", "HSE06": 2.67, "r²SCAN+rVV10": 2.48, "rev-vdW-DF2": 2.45}, {"member": "NH_S", "HSE06": 0.51, "r²SCAN+rVV10": 0.31, "rev-vdW-DF2": 0.34}], "agreement": {"margin": 0.1, "all methods": {"on_each_member's_sign": {"agree": 2, "disagree": 0}, "on_each_pair's_order": {"agree": 1, "disagree": 0}}, "r²SCAN+rVV10 against HSE06": {"on_each_member's_sign": {"agree": 2, "disagree": 0}, "on_each_pair's_order": {"agree": 1, "disagree": 0}, "mean_difference": -0.195, "mean_absolute_difference_as_percent_of_the_mean_size": 12.3, "mean_absolute_difference_in_changes_between_members_as_percent_of_their_mean_size": 0.5}, "rev-vdW-DF2 against HSE06": {"on_each_member's_sign": {"agree": 2, "disagree": 0}, "on_each_pair's_order": {"agree": 1, "disagree": 0}, "mean_difference": -0.195, "mean_absolute_difference_as_percent_of_the_mean_size": 12.3, "mean_absolute_difference_in_changes_between_members_as_percent_of_their_mean_size": 2.3}}}]}